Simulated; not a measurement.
{"formula": "Rb2MnCl6", "space_group": "Fm-3m", "property": "dielectric response", "method": {"name": "r²SCAN+U+rVV10 (U = 1.7 eV on Mn) finite displacements for the vibrations and the Born charges, by forces and Berry phases, and HSE06 perturbation theory for the electronic permittivity, at 0 K, in its magnetic order and averaged over that order's domains", "program": "dft", "known_error": "In our tests of this method on magnetic insulators in which HSE06 gave a value, most of them with a U, the electronic permittivity was typically 5% from the measured one (12 crystals, whose mean errors reached 10%), and the static one typically 7% (15, many measured at room temperature, whose mean errors reached 21%)."}, "notes": ["Perturbation theory here doesn't take r²SCAN with spin, so the electronic permittivity is HSE06's, on the same structure.", "The indices and the reflectance, at normal incidence, hold well below the gap and above the vibrations, and the polarisability is by Clausius and Mossotti's relation.", "Tensors have x along a and y in the plane of a and b, and a Born tensor is that of the atom at its site's listed position, with a row for each direction of the field.", "The listed frequencies are harmonic, at Γ and transverse, with each degenerate set given once. Stability away from Γ wasn't calculated.", "The remaining notes are on the crystal's structure and ground state.", "In our tests on five chlorides and bromides, the gap in r²SCAN with a U was up to 1.5 eV too narrow.", "r²SCAN+U+rVV10 can choose the wrong magnetic order, or give one to a crystal that really has none."], "caution": "Some of these results are doubtful; see the notes after them.", "values": {"static_permittivity": 5.51, "electronic_permittivity": 3.4, "ionic_permittivity": 2.11, "refractive_index": 1.84, "principal_refractive_indices": [1.844, 1.844, 1.844], "birefringence": 0.0, "reflectance_below_the_gap": 0.088, "electronic_polarisability_Å3_per_formula_unit": 24.6, "static_permittivity_tensor": [[5.51, 0, 0], [0, 5.51, 0], [0, 0, 5.51]], "electronic_permittivity_tensor": [[3.4, 0, 0], [0, 3.4, 0], [0, 0, 3.4]], "born_charges_e": [{"site": "Rb", "mean": 1.24}, {"site": "Mn", "mean": 2.25}, {"site": "Cl", "mean": -0.79, "tensor": [[-1.58, 0, 0], [0, -0.39, 0], [0, 0, -0.39]]}], "infrared_active_frequencies_cm-1": [85, 205, 349], "permittivity_that_each_adds": [1.71, 0.0, 0.39], "other_optical_frequencies_cm-1": [64, 69, 139, 189, 238, 294], "highest_polar_longitudinal_frequency_cm-1": 369}, "structure": {"cell": {"a": 9.758}, "sites": [["Rb", "8c", 0.25, 0.25, 0.25], ["Mn", "4a", 0, 0, 0], ["Cl", "24e", 0.235, 0, 0]], "relaxed_in": "r²SCAN+U+rVV10 (U = 1.7 eV on Mn)", "starting_structure": "a measured one from the Crystallography Open Database"}, "ground_state": {"method": "r²SCAN+U+rVV10", "program": "dft", "energy_above_hull_meV_per_atom": 0, "magnetic_order": "antiferromagnetic"}, "notes_on_the_results": {"notes": ["Of the 2.11 that the ions add to the mean permittivity, 1.71 comes from the vibration at 85 cm⁻¹ (kinetic energy 60% Rb, 29% Cl and 11% Mn) and 0.39 from that at 349 cm⁻¹ (60% Mn and 40% Cl). The polar vibrations' mean frequency, weighted by what each adds and taken over inverse squares, is 94 cm⁻¹.", "The lowest optical vibration's kinetic energy is 100% Cl, and the highest one's 60% Mn and 40% Cl.", "Where the gap without exact exchange is narrow or closed, as it is here, HSE06's electronic permittivity can be far off.", "The structure's symmetry forbids piezoelectricity.", "For comparison, the crystal was relaxed again and calculated wholly in PBEsol, with a U of 3.9 eV on Mn, without dispersion forces. Its volume there is 2.0% larger. Its gap on the k-mesh is then 0.76 eV. That gives a mean electronic permittivity of 3.95 and a static one of 6.96, with the lowest vibration at 51 cm⁻¹. That relaxation, and any run in PBEsol with phonons or Berry phases, count in this record's times, but not in its values."]}, "run_times": {"this_property": ["r²SCAN+U+rVV10 finite-difference Γ-point phonons with their ground state (18 atoms, 64 k-points, spin-polarised): 1.8 min on 16 vCPUs (AMD EPYC).", "r²SCAN+U+rVV10 single point with Berry-phase polarisation, 11 runs (18 atoms, 144 k-points, spin-polarised): 7 to 61 s each on 16 vCPUs (AMD EPYC), summing to 5.9 min.", "HSE06 single point (18 atoms, 36 k-points, spin-polarised): 42 s on 16 vCPUs (AMD EPYC).", "HSE06 DFPT permittivity and Born charges with their ground state (18 atoms, 36 k-points, further k-points of its own for the field's response, spin-polarised): 5.0 min on 32 vCPUs (AMD EPYC).", "PBEsol+U single point, 3 runs (18 atoms, spin-polarised): from 16 s (36 k-points) to 27 s (128 k-points) on 4 vCPUs (AMD EPYC), summing to 66 s.", "PBEsol+U relaxation (18 atoms, 36 k-points, spin-polarised, 4 steps): 10 s on 16 vCPUs (AMD EPYC).", "PBEsol+U single point with band energies (18 atoms, 96 k-points, bands at 39 k-points, spin-polarised): 18 s on 16 vCPUs (AMD EPYC).", "PBEsol+U single point with band energies (18 atoms, 96 k-points, bands at 6 k-points, spin-polarised): 27 s on 4 vCPUs (AMD EPYC).", "PBEsol+U DFPT Γ-point phonons, permittivity and Born charges with their ground state (18 atoms, 96 k-points, further k-points of its own for the field's response, spin-polarised): 2.6 min on 16 vCPUs (AMD EPYC).", "Together these used 5.8 vCPU-hours."]}}